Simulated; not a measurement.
{"formula": "Y3NiHg2In3", "space_group": "P-62m", "property": "optical response and colour of a metal", "method": {"name": "r²SCAN", "program": "dft", "known_error": "In our tests on 21 metals, its reflectance near 633 nm missed the measured one by 4 percentage points in the median, but by 19 to 28 in copper, TiN and AuAl₂, and in an earlier test by 38 in VN."}, "notes": ["The spectrum is that of independent particles, without local fields or spin–orbit coupling. The free electrons' damping isn't calculated, but taken as 0.1 eV. The transitions between bands are smeared by 0.1 eV, and their lifetimes, which would smooth peaks and dips, are left out.", "A reflectance is a flat surface's at normal incidence, and the colour is that of its mirror reflection in daylight. They and ε are means over polarisations. The film is free-standing and has that mean ε, and the sunlight is AM1.5G. The sphere is far smaller than the wavelength, and a value for a range is a mean over photon energy. The dip is the lowest clear local minimum from 390 to 750 nm, and its place is only rough.", "The lowest plasmon is taken as the first energy at which ε₁ rises through zero with an ε₂ under 2, or under 5 if that zero is sharp. The strongest peak of energy loss can lie far higher. Over 8 eV ε₁ often grazes zero, so the plasmon can be many eV wide, and another zero could have counted. Its energy hasn't been tested against measurement."], "values": {"unscreened_plasma_energy_of_free_electrons_eV": 3.31, "least_unscreened_plasma_energy_over_polarisations_eV": 2.03, "polarisation_of_plasmon_and_onset": "along c", "lowest_plasmon_eV": 12.93, "interband_onset_eV": null, "reflectance_percent": {"450 nm": 50, "550 nm": 47, "633 nm": 54, "650 nm": 57}, "permittivity_at_633_nm": {"ε1": -2.3, "ε2": 15}, "dip_in_reflectance": {"wavelength_nm": 500, "reflectance_percent": 44}, "interband_ε2": {"0.5 eV": 67, "0.75 eV": 33, "1 eV": 28, "1.25 eV": 31, "1.5 eV": 28, "2 eV": 14, "3 eV": 19, "5 eV": 7.6}, "plasmonic_quality_−ε1/ε2_at_633_nm": 0.16, "colour_CIELAB": {"L*": 74, "a*": 5, "b*": -3, "C*": 6}, "sunlight_absorbed_by_an_opaque_piece_percent": 44, "daylight_through_a_10_nm_film_percent": 29, "width_of_hyperbolic_range_eV": 0.07, "absorption_of_a_small_sphere_in_water_um2_per_um3": {"400 to 700 nm": 15, "700 to 1350 nm": 4.8}, "mean_interband_ε2_from_800_to_2500_nm": 34}, "structure": {"cell": {"a": 7.617, "c": 4.093}, "sites": [["Y", "3f", 0.3942, 0, 0], ["Ni", "1a", 0, 0, 0], ["Hg", "2d", "1/3", "2/3", 0.5], ["In", "3g", 0.7627, 0, 0.5]], "relaxed_in": "r²SCAN", "starting_structure": "a calculated one from the Alexandria database"}, "ground_state": {"method": "r²SCAN", "program": "dft", "energy_above_hull_meV_per_atom": 0, "magnetic_order": "none"}, "notes_on_the_results": {"notes": ["The free electrons' plasma energy is 3.31 eV (2.0 across c and 5.0 along c). The plasmon is given for light polarised along c, where the crystal conducts best. That polarisation's ε₁ first rises through zero at 1.11 eV, but with an ε₂ of 16 that is too damped to count as a plasmon. The lowest zero that is sharp, or has little loss, is the plasmon at 12.93 eV.", "Up to 8 eV, the mean ε₂ of the transitions between bands has local peaks of 70 at 0.5 eV and 20 at 2.9 eV. For light polarised along c, the ε₂ of the transitions between bands is already over 1 at 0.3 eV, the lowest energy that is looked at, so no onset is given. A clear window, in which it stays under 1 just above the plasmon, is looked for only where the plasmon lies under 5 eV.", "At 633 nm, depending on the polarisation, it reflects 52% across c and 56% along c, a contrast of 4 points.", "Between 0.5 and 5 eV, a small sphere of it in water absorbs with its most prominent peak at 2.04 eV, where its cross-section for each volume is 16 μm² per μm³ and ε is −3.2 + 8.9i for the polarisation that absorbs most. By 5 eV that cross-section has risen further, to 69. The sphere's plasmon needs ε₁ near −3.5 and a small ε₂.", "From 0.3 eV, the lowest energy that is looked at, to 0.37 eV the crystal is hyperbolic: ε₁ is negative for one polarisation and positive for another, and in both larger in size than ε₂. The loss matters least at 0.32 eV, where ε is 52 + 45i across c and −183 + 88i along c. Its upper end is set by the positive ε₁, and just beyond it ε is 62 + 65i across c."]}, "run_times": {"this_property": ["r²SCAN single point with independent-particle optics (9 atoms, 396 k-points, 144 bands, k·p interpolation between the k-points): 3.2 min on 4 vCPUs (Intel Xeon)."]}}